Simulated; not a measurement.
{"formula": "YbNi2Zn3", "space_group": "P6/mmm", "property": "optical response and colour of a metal", "method": {"name": "r²SCAN", "program": "dft", "known_error": "In our tests on 21 metals, its reflectance near 633 nm missed the measured one by 4 percentage points in the median, but by 19 to 28 in copper, TiN and AuAl₂, and in an earlier test by 38 in VN."}, "notes": ["The spectrum is that of independent particles, without local fields or spin–orbit coupling. The free electrons' damping isn't calculated, but taken as 0.1 eV. The transitions between bands are smeared by 0.1 eV, and their lifetimes, which would smooth peaks and dips, are left out.", "A reflectance is a flat surface's at normal incidence, and the colour is that of its mirror reflection in daylight. They and ε are means over polarisations. The film is free-standing and has that mean ε, and the sunlight is AM1.5G. The sphere is far smaller than the wavelength, and a value for a range is a mean over photon energy. The dip is the lowest clear local minimum from 390 to 750 nm, and its place is only rough.", "Correlation, which makes the electrons of a narrow f band heavier, is left out, so the real plasma energies are probably lower. r²SCAN misplaces the f levels of Yb, so the transitions from or to them are unreliable.", "The lowest plasmon is taken as the first energy at which ε₁ rises through zero with an ε₂ under 2, or under 5 if that zero is sharp. The strongest peak of energy loss can lie far higher. Over 8 eV ε₁ often grazes zero, so the plasmon can be many eV wide, and another zero could have counted. Its energy hasn't been tested against measurement.", "The remaining notes are on the crystal's structure and ground state.", "r²SCAN binds trivalent Yb too weakly, by about 0.6 eV for each Yb atom beyond its usual error, and divalent YbCl₂ by 0.4, in our tests against measurement. It also puts Yb's filled 4f levels too high, which narrows the gap of a compound of divalent Yb or closes it."], "caution": "The crystal's structure or ground state is in some doubt; see the notes after the results.", "values": {"unscreened_plasma_energy_of_free_electrons_eV": 4.94, "least_unscreened_plasma_energy_over_polarisations_eV": 3.95, "polarisation_of_plasmon_and_onset": "along c", "lowest_plasmon_eV": 12.59, "interband_onset_eV": null, "reflectance_percent": {"450 nm": 55, "550 nm": 51, "633 nm": 55, "650 nm": 57}, "permittivity_at_633_nm": {"ε1": -5.4, "ε2": 13}, "dip_in_reflectance": {"wavelength_nm": 520, "reflectance_percent": 50}, "interband_ε2": {"0.5 eV": 106, "0.75 eV": 58, "1 eV": 37, "1.25 eV": 20, "1.5 eV": 14, "2 eV": 12, "3 eV": 12, "5 eV": 4.0}, "plasmonic_quality_−ε1/ε2_at_633_nm": 0.42, "colour_CIELAB": {"L*": 77, "a*": 3, "b*": -3, "C*": 5}, "sunlight_absorbed_by_an_opaque_piece_percent": 34, "daylight_through_a_10_nm_film_percent": 32, "width_of_hyperbolic_range_eV": 0.0, "absorption_of_a_small_sphere_in_water_um2_per_um3": {"400 to 700 nm": 18, "700 to 1350 nm": 5.2}, "mean_interband_ε2_from_800_to_2500_nm": 41}, "structure": {"cell": {"a": 5.137, "c": 3.946}, "sites": [["Yb", "1a", 0, 0, 0], ["Ni", "2c", "1/3", "2/3", 0], ["Zn", "3g", 0.5, 0, 0.5]], "relaxed_in": "r²SCAN", "starting_structure": "a calculated one from the Open Quantum Materials Database"}, "ground_state": {"method": "r²SCAN", "program": "dft", "energy_above_hull_meV_per_atom": 19, "magnetic_order": "none"}, "notes_on_the_results": {"notes": ["The free electrons' plasma energy is 4.94 eV (3.9 across c and 6.5 along c). The plasmon is given for light polarised along c, where the crystal conducts best. That polarisation's ε₁ first rises through zero at 5.34 eV, but with an ε₂ of 2.6 that is too damped to count as a plasmon. With such a loss a zero counts only if its width is under a fifth of its energy, and this one's width is 2.07 eV. The lowest zero that is sharp, or has little loss, is the plasmon at 12.59 eV.", "Up to 8 eV, the mean ε₂ of the transitions between bands has a local peak of 5.1 at 5.8 eV. For light polarised along c, the ε₂ of the transitions between bands is already over 1 at 0.3 eV, the lowest energy that is looked at, so no onset is given. A clear window, in which it stays under 1 just above the plasmon, is looked for only where the plasmon lies under 5 eV.", "At 633 nm, by axis, ε is −2.6 + 11i across c and −11 + 17i along c. Depending on the polarisation, it reflects 49% across c and 66% along c, a contrast of 17 points.", "Between 0.5 and 5 eV, a small sphere of it in water absorbs with its most prominent peak at 4.88 eV, where its cross-section for each volume is 103 μm² per μm³ and ε is −1.9 + 2.6i for the polarisation that absorbs most. The sphere's plasmon needs ε₁ near −3.5 and a small ε₂.", "From 6.80 eV to 7.60 eV, ε₁ is negative for one polarisation and positive for another, and that is the widest of several such stretches. But to count as hyperbolic it has to be larger in size than ε₂ in both, and no such range is 0.05 eV wide. Within that stretch it comes nearest at 7.18 eV, where ε is −0.49 + 4.5i across c and 0.39 + 3.5i along c.", "The remaining notes are on the crystal's structure and ground state.", "The crystal lies 19 meV per atom above another structure of this formula, one built by analogy with a form of CaNi₂Zn₃, in space group P6/mmm too but with its atoms arranged differently.", "Spin–orbit coupling takes the ground state's density of states at the Fermi level from 0.63 to 1.01 per eV per atom. So large a change may come from a sharp peak, and is then unreliable."]}, "run_times": {"this_property": ["r²SCAN single point with independent-particle optics (6 atoms, 891 k-points, 93 bands, k·p interpolation between the k-points): 1.7 min on 4 vCPUs (Intel Xeon)."]}}